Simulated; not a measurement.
{"defect": "N in place of O", "place": "4.0 Å into the amorphous InGaZn₄O₇ from interface 2, amorphous InGaZn₄O₇ over amorphous HfO₂", "stack": "amorphous HfO₂ on amorphous InGaZn₄O₇", "series": ["N on the O site in a stack of amorphous HfO₂ on amorphous InGaZn₄O₇, by its depth at interface 2, amorphous InGaZn₄O₇ over amorphous HfO₂"], "model": "The clean cell has 263 atoms and is 11.0 × 11.0 Å in the plane. It repeats 14 Å of amorphous InGaZn₄O₇ and 12 Å of amorphous HfO₂, with no vacuum. The periodic stack has 14 Å of amorphous InGaZn₄O₇ and 12 Å of amorphous HfO₂, with two abrupt interfaces and no hydrogen. Both glasses were melted and quenched together, with walls to keep their cations from mixing, on the learned potential NEP89, and then annealed on the learned potential PET-MAD, while a restraint kept the layers from polarising along the normal. This one was chosen from 10 that r²SCAN relaxed, by their energies, gaps, built-in fields and odd coordinations. r²SCAN aged it by keeping whichever of 560 local disturbances lowered it, and relaxed its atoms and its period at a fixed area. It is one model of many possible local structures.", "method": "Plane-wave PAW DFT in our DFT code, with waves that fade out about a cutoff of 510 eV and end at 561, the one k-point (¼, ¼, ¼) and 0.01 eV of Gaussian smearing. The meta-GGA r²SCAN and the screened hybrid HSE06 each relaxed all the atoms, at a fixed lattice. The learned potential PET-MAD, which knows no charge, relaxed 52 starts near this site and proposed 18 forms. Rough neutral single points, and then the relaxed states' orbitals, suggested which charges could be stable with the Fermi level between about -0.3 and 2.7 eV on HSE06's scale below. No charge past ±4 was tried, nor past ±2 in a cell that differs from the clean one only by an O atom or an added H. This case is an exception, as its search went on to +5. r²SCAN relaxed the likeliest forms, and some that were built by rule, with the charge +5, +4, +3, +2, +1, 0 or −1. In each charge that it held, it also relaxed any new form among the lowest two that another learned potential found from those forms and 32 or more distortions. That search had two rounds, whose starts and forms are counted together, repeats included. The second had more and other distortions, and handed up to twice as many forms to r²SCAN. At the last, a form with another O on the guest's site also counted if the guest was near that site and bonded to that O, or about as near as in the form that it replaced. In the end, in the model of the images, one Gaussian and its dipole were replaced, unless that gave a lower energy, by three Gaussian charges of either sign, at the defect's centre and 4 Å above and below it, which add up to its own and are fitted to the far atoms' potential. The forms were then ranked again. HSE06 relaxed the lowest of them and further starts, with the charge +5, +4, +3, +2, +1, 0 or −1. Each charge's lowest state was then solved again, in every functional, with a free spin and a search for lower electronic states. A charge counts only if it stays at the defect. Its periodic images are removed by this study's own solution of Komsa and Pasquarello's model, with a Gaussian charge and a fitted dipole between layers of calculated permittivity, lined up at the far atoms. As a check, HSE06 relaxed each state again in a cell of twice the area, without that search. A layer's band edges are calculated apart, in the same functional on a k-mesh, and lined up by the potential at its inner atoms. They are the bulk material's, and lack a thin layer's confinement, though a monolayer's are those of the lone sheet. A crystal's have r²SCAN's shift from spin–orbit coupling, which nothing else has, and a glass's lie in the tails of its bands. No energy has vibrations or temperature.", "known_errors": "Against 10 measured levels of dangling bonds at Si and SiC under SiO₂, HSE06 was 0.58 eV off on average (28% of the gap). That failed our check, as it did no better between like cases than predicting no change. On Si its +1/0 levels were on average 0.31 eV too low (28%), and its 0/−1 levels 0.13 eV too high (12%). On SiC those of a C adatom over a second-layer C, which may not be the measured centre, were 2.01 eV too high (62%). Against 46 measured levels of main-group defects in bulk crystals, placed in the middle of such stacks' channels, HSE06 gave a value for 43, and was 0.13 eV off on average (7% of the gap). That missed our marks, but beat predicting no change between like cases. Against 24 measured levels of transition metals placed likewise, HSE06 was 0.18 eV off on average (13% of the gap). That passed our check. Against 9 measured levels in insulators, which are less surely assigned, HSE06 gave a value for 7, and was 0.54 eV off on average (8% of the insulator's calculated gap), mostly too low. That missed our marks, but beat predicting no change between like cases. Against 36 measured valence offsets at insulators, HSE06 was 0.73 eV off on average (36% of their size), mostly too low. That missed our marks, but beat predicting no change between like cases. HSE06's isotropic hyperfine couplings were a median of 22% from 9 measured ones. That missed our marks, but beat predicting no change between like cases. A 4×4 k-mesh moved r²SCAN's formation energies of seven defects by up to 0.03 eV (about 1%) in a stack on Si that is 12 Å wide, and a Si vacancy's by 0.18 eV (about 5%) in one of 11 Å. The search for forms had one round unless the method says two, and it can miss a lower one, above all in a glass. After one round, a harder search put some charge over 0.1 eV lower in r²SCAN in 18 of 70 random defects, by 0.55 eV on average (19% of those formation energies) and up to 1.3. After two, a third round did so in 8 of 50 others, by 0.47 eV on average (23% of those formation energies) and up to 1.0. A state with fewer than two unpaired electrons had our DFT code's light search for lower electronic states, and its standard one lowered none of 180 such states. In 139 defects, VASP's r²SCAN levels on the same structures differed by 0.02 eV on average (0.8% of the first layer's HSE06 gap).", "notes": ["In r²SCAN charge +5 lies 0.44 eV lower, by its relaxation alone, once the defect has moved to a site nearby, which isn't counted here.", "In HSE06 these atoms have left their sites in the clean stack, by up to 4.6 Å: in charge +5, N264, Zn43, O106, O143, O193 and O235; in charge +4 and +3, N264, Zn43, O143, O203 and O235. The energies and levels of such a charge include that rearrangement.", "In charge +4 and +3 the atoms ended in different forms in HSE06 and r²SCAN, so part of their difference is one of structure.", "In HSE06's charge +5, +4 and +3 the stack has rebonded well beyond the defect, and an atom over 5 Å away has moved by over 1 Å. Its energy and levels include that rearrangement.", "In HSE06's charge +5, +4, +3, +2 and −1 the atoms that have moved or rebonded reach nearly or right across the cell, so that form may need its own periodic images. ", "In HSE06 the far atoms' potential fits the model of charge +3 poorly, so its correction is less sure.", "A level within about 1 eV of an edge of amorphous InGaZn₄O₇ may be that of a carrier which the glass traps by itself, beside the defect.", "In charge +3 it lies 2.9 Å into the amorphous InGaZn₄O₇ from interface 2, amorphous InGaZn₄O₇ over amorphous HfO₂.", "In r²SCAN charge +3 has another spin than in HSE06."], "conventions": "Edges, levels and orbitals count from each functional's own valence edge of amorphous InGaZn₄O₇, where that layer comes nearest to the defect. A formation energy has the Fermi level there, and exchanges atoms with N₂ molecules and O₂ molecules. Atoms keep their numbers in the clean stack. The near atoms' places count from the defect's centre, with z across the layers. Each is at its periodic image nearest that, so a bond may cross the cell's edge. An IAO charge is an atom's charge in our DFT code's intrinsic atomic orbitals. A distortion includes any shift of whole layers against each other, which so small a cell can exaggerate.", "the_site_in_the_clean_stack_in_HSE06": {"atoms": [{"atom": "O93", "bonds_angstrom": ["Ga 1.791", "Zn 1.947", "Zn 2.026"], "bond_angles_degrees": [113.6, 116.1, 128.1], "iao_charge": -1.14}]}, "band_edges_eV": {"HSE06": {"amorphous InGaZn₄O₇": {"valence": 0.0, "conduction": 2.47}, "amorphous HfO₂": {"valence": -0.03, "conduction": 5.53}}, "HISS": {"amorphous InGaZn₄O₇": {"valence": 0.0, "conduction": 3.4}, "amorphous HfO₂": {"valence": -0.05, "conduction": 6.31}}, "TASK": {"amorphous InGaZn₄O₇": {"valence": 0.0, "conduction": 2.25}, "amorphous HfO₂": {"valence": -0.2, "conduction": 5.11}}, "r²SCAN": {"amorphous InGaZn₄O₇": {"valence": 0.0, "conduction": 1.32}, "amorphous HfO₂": {"valence": -0.13, "conduction": 4.31}}}, "lowest held charges as the Fermi level rises through the gap of amorphous InGaZn₄O₇": {"HSE06": ["+5", "+4", "+2", "0", "−1"], "HISS": ["+5", "+4", "+2", "0", "−1"]}, "charge_transition_levels": [{"charges": "+5/+4", "against amorphous InGaZn₄O₇": {"in the gap": ["HSE06", "HISS", "TASK", "r²SCAN"]}, "in_HSE06": {"both_charges_can_be_the_lowest": true, "mass_weighted_distortion_angstrom_root_u": 21.9, "note": "The two charges differ in their bonds, so the distortion and any relaxation energy include that rebonding, which may have a barrier.", "from the edges of amorphous InGaZn₄O₇, eV": {"under_conduction": 1.38}, "from the edges of amorphous HfO₂, eV": {"over_valence": 1.13, "under_conduction": 4.43}, "at the fixed atoms of charge +4": {"vertical_level_eV": -0.14, "relaxation_energy_eV": 1.24}}}, {"charges": "+4/+3", "eV": {"HSE06": 2.1, "HISS": 2.62, "TASK": 1.38, "r²SCAN": 1.04}, "against amorphous InGaZn₄O₇": {"in the gap": ["HSE06", "HISS", "TASK", "r²SCAN"]}, "in_HSE06": {"both_charges_can_be_the_lowest": false, "mass_weighted_distortion_angstrom_root_u": 7.9, "note": "The two charges differ in their bonds, so the distortion and any relaxation energy include that rebonding, which may have a barrier.", "from the edges of amorphous InGaZn₄O₇, eV": {"over_valence": 2.1, "under_conduction": 0.37}, "from the edges of amorphous HfO₂, eV": {"over_valence": 2.13, "under_conduction": 3.42}, "at the fixed atoms of charge +3": {"vertical_level_eV": 0.58, "relaxation_energy_eV": 1.52}}}, {"charges": "+4/+2", "eV": {"HSE06": 1.65, "HISS": 2.25, "TASK": 0.4, "r²SCAN": 0.63}, "against amorphous InGaZn₄O₇": {"in the gap": ["HSE06", "HISS", "TASK", "r²SCAN"]}, "in_HSE06": {"both_charges_can_be_the_lowest": true, "mass_weighted_distortion_angstrom_root_u": 38.4, "note": "The two charges differ in their bonds, so the distortion and any relaxation energy include that rebonding, which may have a barrier.", "from the edges of amorphous InGaZn₄O₇, eV": {"over_valence": 1.65, "under_conduction": 0.82}, "from the edges of amorphous HfO₂, eV": {"over_valence": 1.68, "under_conduction": 3.88}}}, {"charges": "+3/+2", "eV": {"HSE06": 1.2, "HISS": 1.87, "TASK": -0.57}, "against amorphous InGaZn₄O₇": {"in the gap": ["HSE06", "HISS", "r²SCAN"], "under the valence edge": ["TASK"]}, "in_HSE06": {"both_charges_can_be_the_lowest": false, "mass_weighted_distortion_angstrom_root_u": 39.2, "note": "The two charges differ in their bonds, so the distortion and any relaxation energy include that rebonding, which may have a barrier.", "from the edges of amorphous InGaZn₄O₇, eV": {"over_valence": 1.2, "under_conduction": 1.28}, "from the edges of amorphous HfO₂, eV": {"under_conduction": 4.33}}}, {"charges": "+2/+1", "eV": {"HSE06": 2.13, "HISS": 2.78, "TASK": 1.12, "r²SCAN": 1.17}, "against amorphous InGaZn₄O₇": {"in the gap": ["HSE06", "HISS", "TASK", "r²SCAN"]}, "in_HSE06": {"both_charges_can_be_the_lowest": false, "mass_weighted_distortion_angstrom_root_u": 13.8, "note": "The two charges differ in their bonds, so the distortion and any relaxation energy include that rebonding, which may have a barrier.", "from the edges of amorphous InGaZn₄O₇, eV": {"over_valence": 2.13, "under_conduction": 0.35}, "from the edges of amorphous HfO₂, eV": {"over_valence": 2.15, "under_conduction": 3.4}, "at the fixed atoms of charge +1": {"vertical_level_eV": 0.16, "relaxation_energy_eV": 1.96}}}, {"charges": "+2/0", "eV": {"HSE06": 1.99, "HISS": 2.49, "TASK": 0.9, "r²SCAN": 0.96}, "against amorphous InGaZn₄O₇": {"in the gap": ["HSE06", "HISS", "TASK", "r²SCAN"]}, "in_HSE06": {"both_charges_can_be_the_lowest": true, "mass_weighted_distortion_angstrom_root_u": 18.0, "note": "The two charges differ in their bonds, so the distortion and any relaxation energy include that rebonding, which may have a barrier.", "from the edges of amorphous InGaZn₄O₇, eV": {"over_valence": 1.99, "under_conduction": 0.48}, "from the edges of amorphous HfO₂, eV": {"over_valence": 2.02, "under_conduction": 3.53}}}, {"charges": "+1/0", "eV": {"HSE06": 1.86, "HISS": 2.2, "TASK": 0.67, "r²SCAN": 0.76}, "against amorphous InGaZn₄O₇": {"in the gap": ["HSE06", "HISS", "TASK", "r²SCAN"]}, "in_HSE06": {"both_charges_can_be_the_lowest": false, "mass_weighted_distortion_angstrom_root_u": 12.5, "that without the shift of the whole amorphous InGaZn₄O₇ against the rest": 11.1, "note": "The two charges differ in their bonds, so the distortion and any relaxation energy include that rebonding, which may have a barrier.", "from the edges of amorphous InGaZn₄O₇, eV": {"over_valence": 1.86, "under_conduction": 0.61}, "from the edges of amorphous HfO₂, eV": {"over_valence": 1.89, "under_conduction": 3.66}, "eV in a cell of twice the area": 1.86}}, {"charges": "0/−1", "eV": {"HSE06": 2.13, "HISS": 2.73, "TASK": 1.45, "r²SCAN": 1.31}, "against amorphous InGaZn₄O₇": {"in the gap": ["HSE06", "HISS", "TASK", "r²SCAN"]}, "in_HSE06": {"both_charges_can_be_the_lowest": true, "mass_weighted_distortion_angstrom_root_u": 10.1, "note": "The two charges differ in their bonds, so the distortion and any relaxation energy include that rebonding, which may have a barrier.", "from the edges of amorphous InGaZn₄O₇, eV": {"over_valence": 2.13, "under_conduction": 0.34}, "from the edges of amorphous HfO₂, eV": {"over_valence": 2.16, "under_conduction": 3.39}, "at the fixed atoms of charge 0": {"vertical_level_eV": 3.29, "relaxation_energy_eV": 1.16}, "at the fixed atoms of charge −1": {"vertical_level_eV": 0.8, "relaxation_energy_eV": 1.33}}}], "U = E(q+1) + E(q−1) − 2E(q), in eV, by q": {"+4": {"HSE06": 1.0}, "+3": {"HSE06": -0.9, "HISS": -0.75, "TASK": -1.95}, "+2": {"HSE06": 0.93, "HISS": 0.91, "TASK": 1.69, "r²SCAN": 0.94}, "+1": {"HSE06": -0.26, "HISS": -0.58, "TASK": -0.45, "r²SCAN": -0.41}, "0": {"HSE06": 0.27, "HISS": 0.53, "TASK": 0.78, "r²SCAN": 0.55}}, "charge_states": [{"charge": "+5", "formation_energy_eV": {"HISS": -6.25}, "in_HSE06": {"net_spin_moment_mu_B": 0, "atoms": [{"atom": "N264", "bonds_angstrom": {"O235": 1.195, "O193": 1.274, "Zn51": 2.032}, "bond_angles_degrees": [117.5, 119.5, 121.7], "iao_charge": 0.26}, {"atom": "Ga3", "bonds_angstrom": {"O130": 1.786, "O110": 1.844, "O67": 1.876, "O204": 1.907}, "bond_angles_degrees": [94.4, 98.4, 106.0, 113.9, 120.0, 121.2], "iao_charge": 1.01, "iao_charge_in_the_clean_stack": 1.01}, {"atom": "O193", "bonds_angstrom": {"N264": 1.274, "Ga1": 1.948}, "bond_angles_degrees": [109.4], "iao_charge": -0.39, "iao_charge_in_the_clean_stack": -1.21}, {"atom": "Ga4", "bonds_angstrom": {"O100": 1.82, "O132": 1.826, "O79": 1.833, "O143": 1.899}, "bond_angles_degrees": [103.5, 104.0, 105.3, 108.5, 110.5, 124.7], "iao_charge": 1.03, "iao_charge_in_the_clean_stack": 0.98}, {"atom": "O106", "bonds_angstrom": {"Ga8": 1.81, "Zn56": 1.894, "In12": 2.123}, "bond_angles_degrees": [100.4, 125.6, 130.5], "iao_charge": -0.96}, {"atom": "Ga8", "bonds_angstrom": {"O89": 1.809, "O106": 1.81, "O221": 1.873, "O143": 1.945}, "bond_angles_degrees": [92.6, 97.2, 107.0, 113.2, 120.7, 126.0], "iao_charge": 1.01, "iao_charge_in_the_clean_stack": 0.99}, {"atom": "O86", "bonds_angstrom": {"Ga11": 1.861, "Ga10": 1.927, "Zn49": 1.977}, "bond_angles_degrees": [104.0, 107.2, 119.0], "iao_charge": -0.94, "iao_charge_in_the_clean_stack": -0.94}, {"atom": "Ga10", "bonds_angstrom": {"O109": 1.801, "O74": 1.805, "O216": 1.904, "O86": 1.927}, "bond_angles_degrees": [94.4, 101.7, 107.2, 110.9, 111.1, 129.3], "iao_charge": 0.98, "iao_charge_in_the_clean_stack": 0.99}], "new_bonds_angstrom": {"Ga1–O193": 1.95, "Ga3–O67": 1.88, "Ga8–O143": 1.94, "Ga10–O86": 1.93, "In12–O106": 2.12, "Zn34–O83": 2.09, "Zn38–O209": 2.15, "Zn40–O110": 2.24, "Zn42–O244": 2.26, "Zn42–O253": 2.11, "Zn43–O124": 2.08, "Zn47–O118": 2.12, "Zn49–O100": 2.05, "Zn51–O188": 2.07, "Zn51–N264": 2.03, "Zn52–O74": 1.99, "Zn52–O126": 2.1, "Zn56–O246": 2.13, "Zn59–O92": 2.03, "Zn59–O122": 2.06, "Hf179–O198": 2.49, "Hf180–O214": 2.62, "O193–N264": 1.27, "O235–N264": 1.2}, "broken_bonds_angstrom": {"Ga3–O193": 3.81, "Ga4–O106": 3.78, "Ga8–O86": 2.81, "Ga10–O235": 5.07, "In12–O130": 3.35, "In14–O143": 3.92, "In21–O123": 2.83, "Zn23–O221": 2.62, "Zn25–O246": 2.77, "Zn32–O92": 3.07, "Zn36–O190": 3.02, "Zn42–O193": 3.77, "Zn43–O235": 3.0, "Zn47–O100": 2.3, "Zn48–O106": 3.57, "Zn49–O74": 3.32, "Zn51–O193": 2.88, "Zn52–O235": 3.39, "Zn56–O235": 4.48, "Zn59–O124": 2.99, "Zn61–O193": 5.05}, "largest_move_of_a_host_atom_angstrom": {"within 5 Å": 2.95, "beyond": 1.48}, "localised_orbitals": [{"eV": 2.77, "spin": "both", "filling": 0.0, "share_on_the_near_atoms": 0.94, "largest_shares": {"N264": 0.43, "O235": 0.27, "O193": 0.16}}], "included_correction_for_periodic_images_eV": 1.54, "near_atoms_angstrom": {"O193": [-0.4, -0.42, -0.18], "N264": [0.52, -0.26], "Ga1": [-0.7, 1.47], "O235": [0.88, -1.83, 0.74], "Zn38": [-0.69, 0.47, -2.59], "O203": [1.69, 2.04, 0.99], "O226": [1.24, 0.44, -2.52], "O106": [-0.84, 2.08, 1.82], "O189": [-1.47, 1.97, -1.54], "Zn51": [1.57, -1.47], "In12": [-0.3, 2.97, -0.03], "Zn52": [2.96, 0.8, 0.25], "O204": [-1.83, -2.42, 0.95], "O79": [-0.53, -0.89, 3.07], "O221": [-2.88, 0.4, 1.47], "O252": [3.14, -0.87, -0.72], "Zn56": [2.18, 2.74], "O198": [-2.24, -0.57, -3.03], "Ga8": [-2.46, 1.85, 2.59], "Ga3": [-0.75, -3.97, 1.16], "Zn43": [0.5, -2.56, 3.63], "O74": [4.24, 0.16, 1.63], "O110": [0.72, -3.93, 2.28], "O130": [-0.66, -4.73, -0.45], "Ga4": [-1.41, -0.42, 4.6], "O143": [-2.15, 1.32, 4.44], "Ga10": [4.28, 3.23], "O89": [-3.53, 3.27, 2.94], "O216": [3.93, 2.86, 3.03], "O67": [-1.83, -4.9, 2.38], "O100": [-2.88, -1.48, 4.78], "O132": [-0.09, -0.26, 5.85], "O109": [3.57, 0.49, 4.8], "O86": [-4.84, 0.67, 3.52], "Zn49": [-4.61, -1.28, 3.7], "Ga11": [-4.04, 1.36, 5.05]}}, "higher_forms_without_the_electronic_search": {"HSE06": [{"eV_higher": 0.24, "net_spin_moment_mu_B": 0, "new_bonds_angstrom": {"Ga1–N264": 2.01, "Ga3–O67": 1.89, "Ga8–O143": 1.95, "Ga10–O86": 1.94, "In12–O106": 2.14, "Zn34–O83": 2.1, "Zn38–O209": 2.15, "Zn42–O253": 2.19, "Zn43–O124": 2.09, "Zn47–O118": 2.13, "Zn49–O100": 2.06, "Zn51–O188": 2.21, "Zn52–O74": 1.99, "Zn52–O126": 2.11, "Zn56–O246": 2.21, "Zn59–O92": 2.02, "Zn59–O122": 2.06, "Hf180–O214": 2.58, "O193–N264": 1.25, "O235–N264": 1.2}, "broken_bonds_angstrom": {"Ga3–O193": 3.05, "Ga4–O106": 3.87, "Ga8–O86": 2.86, "Ga10–O235": 4.04, "In12–O130": 3.11, "In14–O143": 3.93, "In21–O123": 2.86, "Zn23–O221": 2.43, "Zn25–O246": 2.76, "Zn32–O92": 3.07, "Zn36–O190": 3.03, "Zn42–O193": 3.17, "Zn43–O235": 3.3, "Zn48–O106": 3.52, "Zn49–O74": 3.35, "Zn52–O235": 2.36, "Zn56–O235": 3.25, "Zn59–O124": 3.06, "Zn61–O193": 3.89}}], "r²SCAN": [{"eV_higher": 0.22, "net_spin_moment_mu_B": 0, "new_bonds_angstrom": {"Ga1–N264": 2.01, "Ga8–O143": 1.95, "Ga10–O86": 1.94, "In12–O106": 2.15, "Zn34–O83": 2.09, "Zn38–O209": 2.16, "Zn42–O253": 2.21, "Zn43–O124": 2.08, "Zn47–O118": 2.14, "Zn49–O100": 2.07, "Zn51–O188": 2.17, "Zn52–O126": 2.11, "Zn56–O246": 2.22, "Zn59–O92": 2.03, "Zn59–O122": 2.06, "Zn61–O134": 2.27, "Hf180–O214": 2.54, "O193–N264": 1.27, "O235–N264": 1.21}, "broken_bonds_angstrom": {"Ga3–O193": 3.01, "Ga8–O86": 2.85, "Ga10–O235": 3.99, "In12–O130": 3.03, "In14–O143": 3.92, "In21–O123": 2.75, "Zn25–O246": 2.75, "Zn32–O92": 3.06, "Zn36–O190": 3.03, "Zn42–O193": 3.15, "Zn43–O235": 3.28, "Zn48–O106": 3.51, "Zn49–O74": 3.33, "Zn56–O235": 3.25, "Zn59–O124": 3.04, "Zn61–O193": 3.86}}, {"eV_higher": 0.72, "net_spin_moment_mu_B": 0, "new_bonds_angstrom": {"Ga1–N264": 2.02, "Ga8–O143": 1.95, "Ga10–O86": 1.94, "In12–O106": 2.15, "Zn34–O83": 2.09, "Zn38–O209": 2.09, "Zn42–O244": 2.23, "Zn42–O253": 2.15, "Zn43–O124": 2.07, "Zn47–O118": 2.17, "Zn51–O188": 2.23, "Zn52–O126": 2.07, "Zn52–O226": 2.19, "Zn56–O246": 2.21, "Zn59–O92": 2.04, "Zn59–O122": 2.05, "Zn61–O134": 2.17, "Hf179–O198": 2.52, "O193–N264": 1.27, "O235–N264": 1.21}, "broken_bonds_angstrom": {"Ga3–O193": 3.0, "Ga4–O106": 3.89, "Ga8–O86": 2.65, "Ga10–O235": 4.09, "In12–O130": 2.93, "In14–O143": 3.87, "Zn23–O221": 2.39, "Zn25–O246": 2.65, "Zn32–O92": 3.04, "Zn36–O190": 2.99, "Zn42–O188": 2.39, "Zn42–O193": 3.26, "Zn43–O235": 3.31, "Zn48–O106": 3.48, "Zn56–O235": 3.36, "Zn59–O124": 3.03, "Zn61–O193": 3.81, "O119–Hf171": 3.01, "Hf148–O226": 2.87}}]}}, {"charge": "+4", "formation_energy_eV": {"HSE06": -2.73, "HISS": -4.85, "r²SCAN": 1.28}, "in_HSE06": {"atoms": [{"atom": "N264", "bonds_angstrom": {"O235": 1.326, "O193": 1.332, "Zn51": 1.935}, "bond_angles_degrees": [102.7, 113.5, 115.9], "iao_charge": -0.03}, {"atom": "Ga3", "bonds_angstrom": {"O110": 1.861, "O130": 1.894, "O204": 1.926, "O67": 1.948, "O235": 2.028}, "iao_charge_in_the_clean_stack": 1.01}, {"atom": "O193", "bonds_angstrom": {"N264": 1.332, "Ga1": 1.86}, "bond_angles_degrees": [116.9], "iao_charge": -0.49, "iao_charge_in_the_clean_stack": -1.21}, {"atom": "Ga4", "bonds_angstrom": {"O79": 1.82, "O132": 1.826, "O143": 1.834, "O100": 1.851}, "bond_angles_degrees": [100.3, 102.9, 105.4, 110.1, 115.6, 119.9], "iao_charge": 1.06, "iao_charge_in_the_clean_stack": 0.98}, {"atom": "O106", "bonds_angstrom": {"Ga8": 1.825, "Zn56": 1.914, "In12": 2.09}, "bond_angles_degrees": [106.5, 122.9, 130.6], "iao_charge": -0.98}, {"atom": "Ga8", "bonds_angstrom": {"O89": 1.825, "O106": 1.825, "O143": 1.845, "O221": 1.906}, "bond_angles_degrees": [98.2, 100.9, 101.2, 115.3, 119.8, 120.1], "iao_charge": 0.98, "iao_charge_in_the_clean_stack": 0.99}, {"atom": "O86", "bonds_angstrom": {"Ga11": 1.85, "Zn49": 1.925, "Zn65": 2.158, "Ga10": 2.266}, "bond_angles_degrees": [85.9, 91.2, 96.3, 104.8, 114.9, 155.0], "iao_charge": -1.02, "iao_charge_in_the_clean_stack": -0.94}, {"atom": "Ga10", "bonds_angstrom": {"O109": 1.814, "O74": 1.857, "O216": 1.899, "O203": 2.06, "O86": 2.266}, "iao_charge": 0.99, "iao_charge_in_the_clean_stack": 0.99}], "new_bonds_angstrom": {"Ga1–O193": 1.86, "Ga3–O67": 1.95, "Ga3–O235": 2.03, "Ga8–O143": 1.85, "Ga10–O86": 2.27, "Ga10–O203": 2.06, "Ga11–O100": 1.99, "In12–O106": 2.09, "In15–O98": 2.4, "Zn34–O83": 2.08, "Zn38–O209": 2.08, "Zn40–O110": 2.15, "Zn42–O244": 2.19, "Zn42–O253": 2.1, "Zn43–O124": 2.01, "Zn44–O134": 2.08, "Zn47–O118": 2.09, "Zn49–O100": 2.26, "Zn51–O188": 2.18, "Zn51–N264": 1.94, "Zn52–O74": 2.04, "Zn52–O126": 2.12, "Zn56–O246": 2.13, "Zn59–O92": 2.07, "Zn59–O122": 2.09, "Zn60–O74": 2.12, "Zn61–O235": 2.18, "Zn62–O98": 2.05, "Zn65–O86": 2.16, "Hf179–O198": 2.53, "O193–N264": 1.33, "O235–N264": 1.33}, "broken_bonds_angstrom": {"Ga3–O193": 3.39, "Ga4–O106": 4.15, "Ga8–O86": 3.28, "Ga10–O235": 6.19, "Ga11–O143": 2.99, "In12–O203": 4.05, "In14–O143": 4.07, "In15–O140": 2.72, "In21–O123": 2.58, "Zn25–O246": 2.51, "Zn32–O92": 3.05, "Zn36–O190": 2.99, "Zn40–O124": 2.87, "Zn42–O188": 2.45, "Zn42–O193": 4.18, "Zn43–O235": 4.01, "Zn44–O216": 3.2, "Zn47–O100": 3.62, "Zn48–O106": 3.69, "Zn49–O74": 3.04, "Zn51–O193": 2.75, "Zn52–O235": 4.44, "Zn56–O235": 6.12, "Zn59–O124": 2.92, "Zn61–O193": 4.26, "Zn62–O109": 3.07, "O119–Hf171": 3.08, "Hf166–O207": 2.85}, "largest_move_of_a_host_atom_angstrom": {"within 5 Å": 4.63, "beyond": 2.19}, "hirshfeld_spins": {"N264": 0.51, "O235": 0.21, "O193": 0.15}, "hyperfine_couplings_MHz": [{"atom": "Ga1", "isotope": "Ga-69", "isotropic": 216.2, "principal_values": [208.4, 209.0, 231.3]}, {"atom": "N264", "isotope": "N-14", "isotropic": 46.3, "principal_values": [10.1, 11.0, 117.9]}, {"atom": "O235", "isotope": "O-17", "isotropic": -23.0, "principal_values": [-100.7, 14.6, 17.1]}, {"atom": "O193", "isotope": "O-17", "isotropic": -15.0, "principal_values": [-67.0, 9.6, 12.4]}], "localised_orbitals": [{"eV": 0.39, "spin": "up", "share_on_the_near_atoms": 0.91, "largest_shares": {"N264": 0.35, "O235": 0.19, "O193": 0.15, "Zn51": 0.07}}, {"eV": 3.55, "spin": "down", "filling": 0.0, "share_on_the_near_atoms": 0.65, "largest_shares": {"N264": 0.29, "O235": 0.13, "O193": 0.09}}], "included_correction_for_periodic_images_eV": 1.02, "near_atoms_angstrom": {"O193": [0.16, -0.85, 0.24], "N264": [0.19, -1.76, -0.73], "Ga1": [-1.33, -0.86, 1.36], "Zn38": [-0.64, 0.53, -2.57], "O226": [1.28, 0.43, -2.54], "O221": [-2.56, 0.56, 1.24], "Zn51": [1.6, -1.46, -2.02], "O189": [-1.42, 2.09, -1.62], "Zn52": [2.95, 0.59, 0.28], "O235": [0.42, -3.01, -0.34], "O106": [-0.58, 2.61, 1.61], "O204": [-1.89, -2.55, 0.86], "O79": [-0.71, -1.13, 3.06], "O252": [3.1, -0.76], "O203": [2.42, 1.67, 1.77], "In12": [-0.55, 3.51, -0.27], "Zn56": [0.85, 2.21, 2.82], "O198": [-2.24, -0.48, -2.97], "Ga8": [-2.11, 2.4], "Ga3": [-0.68, -4.04, 1.02], "O143": [1.52, 4.03], "O74": [4.27, 1.6], "Zn43": [0.34, -2.72, 3.66], "Ga4": [-1.33, -0.25, 4.52], "O110": [0.67, -4.08, 2.3], "Ga10": [3.86, 0.89, 3.02], "Zn65": [-4.87, 0.22, 1.14], "O130": [-0.7, -5.32, -0.39], "O109": [3.16, -0.01, 4.43], "O89": [-3.41, 3.18, 2.91], "O67": [-1.8, -5.03, 2.27], "O132": [-0.07, -0.25, 5.84], "O100": [-3.11, -0.54, 4.94], "O86": [-4.91, 0.54, 3.28], "Zn49": [-4.74, -1.34, 3.61], "O216": [4.3, 2.66, 3.53], "Ga11": [-4.22, 4.9]}}, "higher_forms_without_the_electronic_search": {"HSE06": [{"eV_higher": 1.14, "new_bonds_angstrom": {"Ga1–N264": 1.97, "Ga3–O67": 1.93, "Ga8–O143": 1.94, "Ga10–O86": 1.93, "In12–O106": 2.12, "Zn34–O83": 2.19, "Zn38–O209": 2.18, "Zn42–O253": 2.23, "Zn47–O118": 2.22, "Zn49–O100": 2.06, "Zn51–O188": 2.29, "Zn52–O74": 1.99, "Zn56–O246": 2.2, "Zn59–O92": 2.17, "Zn59–O122": 2.06, "Hf180–O214": 2.57, "O193–N264": 1.33, "O235–N264": 1.31}, "broken_bonds_angstrom": {"Ga3–O193": 2.57, "Ga4–O106": 3.87, "Ga8–O86": 2.82, "Ga10–O235": 3.94, "In12–O130": 3.07, "In14–O143": 3.9, "In21–O123": 2.69, "Zn25–O246": 2.66, "Zn32–O92": 3.09, "Zn36–O190": 3.0, "Zn42–O193": 3.38, "Zn48–O106": 3.49, "Zn49–O74": 3.25, "Zn56–O235": 3.42, "Zn59–O124": 2.73, "Zn61–O193": 3.6}}], "r²SCAN": [{"eV_higher": 0.04, "new_bonds_angstrom": {"Ga1–O193": 1.86, "Ga3–O235": 2.04, "Ga8–O143": 1.85, "Ga10–O86": 2.21, "Ga10–O203": 2.07, "Ga11–O100": 1.99, "In12–O106": 2.1, "In15–O98": 2.43, "Zn34–O83": 2.08, "Zn38–O209": 2.1, "Zn40–O110": 2.16, "Zn42–O244": 2.23, "Zn42–O253": 2.12, "Zn43–O124": 2.01, "Zn44–O134": 2.09, "Zn47–O118": 2.1, "Zn49–O100": 2.24, "Zn51–O188": 2.14, "Zn51–N264": 1.94, "Zn52–O74": 2.05, "Zn52–O126": 2.12, "Zn56–O246": 2.13, "Zn59–O92": 2.07, "Zn59–O122": 2.08, "Zn60–O74": 2.12, "Zn61–O235": 2.19, "Zn62–O98": 2.04, "Zn65–O86": 2.18, "Hf179–O198": 2.54, "O193–N264": 1.35, "O235–N264": 1.35}, "broken_bonds_angstrom": {"Ga3–O193": 3.43, "Ga4–O106": 4.11, "Ga8–O86": 3.28, "Ga10–O235": 6.19, "Ga11–O143": 2.95, "In12–O203": 4.04, "In14–O143": 4.05, "In15–O140": 2.65, "Zn25–O246": 2.52, "Zn32–O92": 3.03, "Zn36–O190": 3.0, "Zn40–O124": 2.9, "Zn42–O188": 2.43, "Zn42–O193": 4.09, "Zn43–O235": 4.01, "Zn44–O216": 3.17, "Zn47–O100": 3.59, "Zn48–O106": 3.7, "Zn49–O74": 3.01, "Zn51–O193": 2.75, "Zn52–O235": 4.38, "Zn56–O235": 6.1, "Zn59–O124": 2.88, "Zn61–O193": 4.27, "Zn62–O109": 3.07, "O119–Hf171": 3.05, "Hf166–O207": 2.83}}, {"eV_higher": 1.06, "new_bonds_angstrom": {"Ga1–N264": 1.98, "Ga8–O143": 1.95, "Ga10–O86": 1.94, "In12–O106": 2.16, "Zn34–O83": 2.2, "Zn38–O209": 2.18, "Zn40–O110": 2.26, "Zn42–O253": 2.25, "Zn47–O118": 2.26, "Zn49–O100": 2.07, "Zn51–O188": 2.22, "Zn56–O246": 2.2, "Zn59–O92": 2.25, "Zn59–O122": 2.06, "Zn61–O134": 2.29, "Hf180–O214": 2.53, "O193–N264": 1.35, "O235–N264": 1.32}, "broken_bonds_angstrom": {"Ga3–O193": 2.46, "Ga4–O106": 3.75, "Ga8–O86": 2.78, "Ga10–O235": 3.88, "In12–O130": 3.14, "In14–O143": 3.88, "Zn25–O246": 2.72, "Zn32–O92": 3.05, "Zn36–O190": 2.96, "Zn42–O193": 3.42, "Zn48–O106": 3.54, "Zn49–O74": 3.24, "Zn56–O235": 3.37, "Zn59–O124": 2.6, "Zn61–O193": 3.61}}, {"eV_higher": 1.52, "new_bonds_angstrom": {"Ga1–N264": 1.93, "Ga8–O143": 1.95, "Ga10–O86": 1.93, "In12–O106": 2.15, "Zn34–O83": 2.11, "Zn38–O209": 2.12, "Zn43–O124": 2.11, "Zn47–O118": 2.2, "Zn52–O126": 2.13, "Zn52–O226": 2.29, "Zn56–O246": 2.27, "Zn59–O92": 2.05, "Zn59–O122": 2.05, "Zn61–O134": 2.14, "Hf179–O198": 2.45, "O193–N264": 1.41, "O235–N264": 1.28}, "broken_bonds_angstrom": {"Ga3–O193": 3.03, "Ga4–O106": 3.98, "Ga8–O86": 2.68, "Ga10–O235": 4.52, "In12–O130": 2.55, "In14–O143": 3.88, "Zn25–O246": 2.53, "Zn32–O92": 3.06, "Zn36–O190": 3.0, "Zn43–O235": 3.58, "Zn48–O106": 3.39, "Zn56–O235": 3.5, "Zn59–O124": 2.96, "Zn61–O193": 3.58}}]}}, {"charge": "+3", "formation_energy_eV": {"HSE06": -0.63, "HISS": -2.23, "r²SCAN": 2.32}, "in_HSE06": {"net_spin_moment_mu_B": 0, "atoms": [{"atom": "N264", "bonds_angstrom": {"O193": 1.428, "O235": 1.431, "Zn51": 1.933, "Zn42": 2.064}, "bond_angles_degrees": [93.0, 94.8, 103.6, 112.6, 119.3, 123.2], "iao_charge": -0.44}, {"atom": "Ga3", "bonds_angstrom": {"O110": 1.874, "O130": 1.908, "O204": 1.915, "O235": 1.959}, "iao_charge_in_the_clean_stack": 1.01}, {"atom": "O193", "bonds_angstrom": {"N264": 1.428, "Ga1": 1.83}, "bond_angles_degrees": [117.4], "iao_charge": -0.59, "iao_charge_in_the_clean_stack": -1.21}, {"atom": "Ga4", "bonds_angstrom": {"O79": 1.831, "O132": 1.833, "O143": 1.834, "O100": 1.858}, "bond_angles_degrees": [98.5, 102.6, 105.4, 111.0, 117.2, 118.9], "iao_charge_in_the_clean_stack": 0.98}, {"atom": "O106", "bonds_angstrom": {"Ga8": 1.826, "Zn56": 1.908, "In12": 2.093}, "bond_angles_degrees": [108.2, 121.8, 129.8], "iao_charge": -0.98}, {"atom": "Ga8", "bonds_angstrom": {"O89": 1.825, "O106": 1.826, "O143": 1.848, "O221": 1.903}, "bond_angles_degrees": [98.3, 99.6, 100.2, 116.1, 119.0, 122.6], "iao_charge": 0.98, "iao_charge_in_the_clean_stack": 0.99}, {"atom": "O86", "bonds_angstrom": {"Ga11": 1.846, "Zn49": 1.928, "Ga10": 2.202, "Zn65": 2.207}, "bond_angles_degrees": [86.7, 88.5, 97.3, 103.8, 117.2, 152.8], "iao_charge": -1.01, "iao_charge_in_the_clean_stack": -0.94}, {"atom": "Ga10", "bonds_angstrom": {"O109": 1.817, "O74": 1.858, "O216": 1.898, "O203": 2.075, "O86": 2.202}, "iao_charge": 0.98, "iao_charge_in_the_clean_stack": 0.99}], "new_bonds_angstrom": {"Ga1–O193": 1.83, "Ga3–O235": 1.96, "Ga8–O143": 1.85, "Ga10–O86": 2.2, "Ga10–O203": 2.08, "Ga11–O100": 1.98, "In12–O106": 2.09, "In15–O98": 2.44, "Zn34–O83": 2.1, "Zn38–O209": 2.1, "Zn40–O110": 2.14, "Zn42–N264": 2.06, "Zn43–O124": 2.03, "Zn44–O134": 2.07, "Zn47–O118": 2.12, "Zn49–O100": 2.28, "Zn51–N264": 1.93, "Zn52–O74": 2.05, "Zn52–O126": 2.1, "Zn56–O246": 2.13, "Zn59–O92": 2.08, "Zn59–O122": 2.08, "Zn60–O74": 2.14, "Zn61–O235": 2.12, "Zn62–O98": 2.07, "Zn65–O86": 2.21, "Hf179–O198": 2.34, "O193–N264": 1.43, "O235–N264": 1.43}, "broken_bonds_angstrom": {"Ga3–O193": 3.51, "Ga4–O106": 4.05, "Ga8–O86": 3.26, "Ga10–O235": 6.32, "Ga11–O143": 2.9, "In12–O203": 4.08, "In14–O143": 4.05, "In15–O140": 2.74, "Zn25–O246": 2.57, "Zn32–O92": 3.07, "Zn36–O190": 3.0, "Zn40–O124": 2.88, "Zn42–O193": 3.09, "Zn43–O235": 4.01, "Zn44–O216": 3.24, "Zn47–O100": 3.59, "Zn48–O106": 3.7, "Zn49–O74": 2.94, "Zn51–O193": 2.5, "Zn52–O235": 4.59, "Zn56–O235": 6.14, "Zn59–O124": 2.87, "Zn61–O193": 4.18, "Zn62–O109": 3.04, "O119–Hf171": 3.06}, "largest_move_of_a_host_atom_angstrom": {"within 5 Å": 4.67, "beyond": 2.17}, "localised_orbitals": [{"spin": "both", "share_on_the_near_atoms": 0.96, "largest_shares": {"N264": 0.38, "O235": 0.19, "O193": 0.15, "Zn51": 0.08}}], "included_correction_for_periodic_images_eV": 0.55, "near_atoms_angstrom": {"O193": [-0.2, -0.73, -0.21], "Ga1": [-1.33, -0.83, 1.23], "N264": [-0.12, -1.87, -1.06], "Zn38": [-0.64, 0.58, -2.51], "Zn51": [1.61, -1.8], "O226": [1.29, 0.44, -2.53], "O221": [-2.63, 0.58, 1.24], "O189": [-1.44, 2.13, -1.62], "O106": [-0.57, 2.53, 1.59], "O235": [0.4, -3.02, -0.39], "Zn52": [3.04, 0.66, 0.32], "O79": [-0.63, -1.04, 2.94], "O204": [-1.9, -2.56, 0.94], "O252": [3.14, -0.95, -0.68], "O203": [2.48, 1.71, 1.81], "In12": [-0.54, 3.49, -0.26], "Zn56": [0.86, 2.2, 2.81], "Zn42": [-2.13, -2.73], "Ga8": [-2.13, 2.01, 2.39], "O198": [-2.21, -0.5, -3.08], "Ga3": [-0.64, -4.01, 0.95], "Zn43": [0.35, -2.68, 3.6], "O143": [-1.44, 1.54, 4.04], "O74": [4.33, -0.22, 1.65], "Ga4": [-0.25, 4.45], "O110": [0.68, -4.05, 2.27], "Zn65": [-4.82, 1.15], "Ga10": [3.93, 0.92, 3.06], "O130": [-0.7, -5.37, -0.38], "O109": [3.2, 0.01, 4.45], "O89": [-3.4, 3.21, 2.92], "O67": [-1.78, -5.01, 2.25], "O132": [-0.06, -0.25, 5.8], "O100": [-3.07, -0.56, 4.92], "O86": [-4.9, 0.58, 3.32], "Zn49": [-4.76, -1.32, 3.59], "O216": [4.33, 2.7, 3.58], "Ga11": [-4.16, 4.93]}}, "higher_forms_without_the_electronic_search": {"HSE06": [{"new_bonds_angstrom": {"Ga3–O67": 1.9, "Zn38–O209": 2.12, "Zn42–O253": 2.16, "Zn51–O188": 2.08, "Hf179–O198": 2.53, "Hf180–O214": 2.49, "O193–N264": 1.23}, "broken_bonds_angstrom": {"Ga3–O193": 2.98, "In12–O130": 2.61, "Zn42–O193": 3.03, "Zn61–O193": 3.7}}, {"eV_higher": 0.4, "net_spin_moment_mu_B": 0, "new_bonds_angstrom": {"Ga1–N264": 2.01, "Ga3–O67": 1.89, "Zn38–O209": 2.11, "Zn42–O253": 2.17, "Zn51–O188": 2.09, "Zn52–N264": 2.19, "Hf180–O214": 2.46, "O193–N264": 1.21}, "broken_bonds_angstrom": {"Ga3–O193": 2.92, "Zn42–O193": 3.19, "Zn61–O193": 3.75}}], "r²SCAN": [{"eV_higher": 0.18, "net_spin_moment_mu_B": 0, "new_bonds_angstrom": {"Ga1–O193": 1.84, "Ga3–O235": 1.96, "Ga8–O143": 1.85, "Ga10–O86": 2.17, "Ga10–O203": 2.08, "Ga11–O100": 1.99, "In12–O106": 2.1, "In15–O98": 2.47, "Zn34–O83": 2.09, "Zn38–O209": 2.13, "Zn40–O110": 2.14, "Zn42–N264": 2.07, "Zn43–O124": 2.03, "Zn44–O134": 2.08, "Zn47–O118": 2.13, "Zn49–O100": 2.26, "Zn51–N264": 1.93, "Zn52–O74": 2.06, "Zn52–O126": 2.1, "Zn56–O246": 2.12, "Zn59–O92": 2.07, "Zn59–O122": 2.08, "Zn60–O74": 2.13, "Zn61–O235": 2.13, "Zn65–O86": 2.22, "Hf179–O198": 2.36, "O193–N264": 1.45, "O235–N264": 1.46}, "broken_bonds_angstrom": {"Ga3–O193": 3.54, "Ga4–O106": 4.02, "Ga8–O86": 3.25, "Ga10–O235": 6.3, "Ga11–O143": 2.85, "In12–O203": 4.07, "In14–O143": 4.03, "In15–O140": 2.67, "Zn25–O246": 2.58, "Zn32–O92": 3.05, "Zn36–O190": 3.01, "Zn40–O124": 2.91, "Zn42–O193": 3.1, "Zn43–O235": 3.99, "Zn44–O216": 3.22, "Zn47–O100": 3.55, "Zn48–O106": 3.71, "Zn49–O74": 2.91, "Zn51–O193": 2.52, "Zn52–O235": 4.54, "Zn56–O235": 6.12, "Zn59–O124": 2.83, "Zn61–O193": 4.2, "Zn62–O109": 3.03, "O119–Hf171": 3.05}}, {"net_spin_moment_mu_B": 0, "new_bonds_angstrom": {"Ga1–N264": 2.01, "Zn38–O209": 2.12, "Zn42–O253": 2.19, "Zn51–O188": 2.07, "Zn52–N264": 2.16, "Zn61–O134": 2.29, "Hf180–O214": 2.44, "O193–N264": 1.23}, "broken_bonds_angstrom": {"Ga3–O193": 2.86, "Zn42–O193": 3.25, "Zn61–O193": 3.75}}, {"eV_higher": 0.26, "net_spin_moment_mu_B": 0, "new_bonds_angstrom": {"Ga1–N264": 2.02, "Zn38–O209": 2.08, "Zn42–O244": 2.19, "Zn42–O253": 2.14, "Zn51–O188": 1.92, "Zn52–N264": 2.1, "Zn61–O134": 2.19, "Zn65–O252": 2.19, "Hf179–O198": 2.59, "O193–N264": 1.24}, "broken_bonds_angstrom": {"Ga3–O193": 2.88, "In12–O130": 2.59, "Zn42–O188": 2.38, "Zn42–O193": 3.53, "Zn51–O252": 3.1, "Zn61–O193": 3.78, "Zn65–O221": 3.09}}, {"eV_higher": 0.85, "net_spin_moment_mu_B": 0, "new_bonds_angstrom": {"Ga1–N264": 1.94, "Ga8–O143": 1.96, "Ga10–O86": 1.93, "In12–O106": 2.13, "Zn38–O209": 2.29, "Zn40–O110": 2.23, "Zn42–O253": 2.25, "Zn47–O118": 2.27, "Zn49–O100": 2.1, "Zn52–O74": 2.03, "Zn52–O126": 2.29, "Zn59–O122": 2.18, "Zn61–O134": 2.21, "Hf180–O214": 2.54, "O193–N264": 1.42, "O235–N264": 1.52}, "broken_bonds_angstrom": {"Ga4–O106": 3.78, "Ga8–O86": 2.8, "Ga10–O235": 3.76, "In12–O130": 3.31, "In14–O143": 3.81, "Zn42–O193": 3.55, "Zn48–O106": 3.18, "Zn49–O74": 3.17}}, {"eV_higher": 0.95, "net_spin_moment_mu_B": 0, "new_bonds_angstrom": {"Ga1–N264": 1.95, "Ga8–O143": 1.95, "Ga10–O86": 1.9, "In12–O106": 2.21, "Zn34–O83": 2.04, "Zn38–N264": 2.19, "Zn40–O106": 2.09, "Zn43–O124": 1.97, "Zn51–O188": 1.97, "Zn51–O235": 1.93, "Zn52–O226": 2.15, "Zn53–O190": 2.21, "Zn56–O79": 2.03, "Zn59–O92": 2.11, "Zn59–O122": 2.04, "Zn61–O134": 2.13, "Zn65–O252": 2.05, "Hf179–O198": 2.36, "O193–N264": 1.44, "O235–N264": 1.46}, "broken_bonds_angstrom": {"Ga8–O86": 2.85, "Ga10–O235": 5.25, "In12–O203": 2.56, "In14–O143": 3.9, "In21–O137": 2.79, "Zn32–O92": 3.15, "Zn36–O190": 3.05, "Zn40–O124": 3.26, "Zn43–O79": 3.04, "Zn43–O235": 4.11, "Zn48–O106": 3.08, "Zn51–O193": 2.58, "Zn51–O252": 3.04, "Zn56–O235": 3.94, "Zn59–O83": 2.55, "Zn59–O124": 2.36, "Zn60–O222": 2.81, "Zn61–O193": 3.3, "Zn65–O221": 3.18}}]}}, {"charge": "+2", "formation_energy_eV": {"HSE06": 0.57, "HISS": -0.35, "r²SCAN": 2.55}, "in_HSE06": {"atoms": [{"atom": "N264", "bonds_angstrom": {"O193": 1.328, "Ga1": 1.926, "Zn52": 1.994}, "bond_angles_degrees": [107.4, 120.1, 127.7], "iao_charge": -0.52}, {"atom": "O193", "bonds_angstrom": {"N264": 1.328, "Zn51": 1.858}, "bond_angles_degrees": [111.1], "iao_charge": -0.54, "iao_charge_in_the_clean_stack": -1.21}, {"atom": "Ga3", "bonds_angstrom": {"O110": 1.822, "O130": 1.844, "O204": 1.916, "O67": 1.935}, "bond_angles_degrees": [95.8, 102.6, 108.1, 109.4, 117.1, 119.8], "iao_charge": 1.02, "iao_charge_in_the_clean_stack": 1.01}, {"atom": "In12", "bonds_angstrom": {"O134": 2.014, "O107": 2.082, "O203": 2.118, "O189": 2.143}, "bond_angles_degrees": [82.4, 90.3, 97.1, 113.1, 125.5, 141.5]}, {"atom": "O130", "bonds_angstrom": {"Ga3": 1.844, "Zn61": 1.937, "Zn55": 1.998}, "bond_angles_degrees": [105.3, 108.5, 134.4], "iao_charge": -1.09, "iao_charge_in_the_clean_stack": -1.04}, {"atom": "Zn42", "bonds_angstrom": {"O198": 1.859, "O259": 1.969, "O253": 2.13, "O244": 2.186}, "bond_angles_degrees": [87.3, 87.6, 89.0, 89.8, 104.6, 165.0], "iao_charge": 1.49, "iao_charge_in_the_clean_stack": 1.48}, {"atom": "O188", "bonds_angstrom": {"Zn51": 1.963, "Hf180": 1.996, "Hf148": 2.154}, "bond_angles_degrees": [88.2, 115.2, 137.5], "iao_charge": -0.99, "iao_charge_in_the_clean_stack": -0.91}, {"atom": "Zn51", "bonds_angstrom": {"O193": 1.858, "O197": 1.88, "O188": 1.963, "O226": 2.071}, "bond_angles_degrees": [83.7, 87.1, 88.2, 103.8, 119.7, 154.0], "iao_charge": 1.48, "iao_charge_in_the_clean_stack": 1.48}], "new_bonds_angstrom": {"Ga1–N264": 1.93, "Ga3–O67": 1.93, "Zn38–O209": 2.11, "Zn42–O244": 2.19, "Zn42–O253": 2.13, "Zn51–O188": 1.96, "Zn52–N264": 1.99, "Zn61–O134": 2.24, "Zn65–O252": 2.13, "Hf179–O198": 2.49, "O193–N264": 1.33}, "broken_bonds_angstrom": {"Ga3–O193": 2.74, "In12–O130": 2.72, "Zn42–O188": 2.41, "Zn42–O193": 3.41, "Zn51–O252": 3.18, "Zn61–O193": 3.63, "Zn65–O221": 3.18}, "largest_move_of_a_host_atom_angstrom": {"within 5 Å": 1.18, "beyond": 0.74}, "hirshfeld_spins": {"N264": 0.57}, "hyperfine_couplings_MHz": [{"atom": "O193", "isotope": "O-17", "isotropic": -36.4, "principal_values": [-149.6, 18.3, 22.2]}, {"atom": "Ga1", "isotope": "Ga-69", "isotropic": -118.4, "principal_values": [-125.0, -119.0, -111.4]}, {"atom": "N264", "isotope": "N-14", "isotropic": 31.3, "principal_values": [-3.4, 98.2]}, {"atom": "Zn52", "isotope": "Zn-67", "isotropic": -19.4, "principal_values": [-21.5, -20.8, -15.8]}], "localised_orbitals": [{"eV": 0.16, "spin": "up", "share_on_the_near_atoms": 0.9, "largest_shares": {"N264": 0.43, "O193": 0.32}}, {"eV": 0.18, "spin": "down", "share_on_the_near_atoms": 0.92, "largest_shares": {"N264": 0.33, "O193": 0.28, "Zn52": 0.07, "Ga1": 0.06}}, {"eV": 3.62, "spin": "down", "filling": 0.0, "share_on_the_near_atoms": 0.79, "largest_shares": {"N264": 0.4, "O193": 0.22}}], "included_correction_for_periodic_images_eV": 0.17, "near_atoms_angstrom": {"N264": [0.33, -0.63, 0.13], "O193": [0.37, -1.77, -0.54], "Ga1": [-1.21, -0.69, 1.29], "Zn52": [0.45, 0.36], "O203": [2.28, 0.96], "Zn38": [-0.64, 0.56, -2.6], "O221": [-2.41, 0.74, 1.09], "O226": [0.44, -2.49], "Zn51": [1.34, -1.59, -2.12], "O189": [2.07, -1.6], "O204": [-1.81, -2.37, 0.76], "O235": [2.08, 0.16, 2.39], "O79": [-0.62, -1.11, 3.0], "Zn56": [0.74, 1.57, 2.8], "In12": [-0.35, 3.33], "Zn43": [1.38, 2.85], "O252": [3.66, -0.39, -0.3], "O198": [-2.21, -0.53, -3.01], "O110": [1.03, -3.34, 1.83], "Ga3": [-0.56, -3.79], "Zn42": [-1.8, -2.34, -3.11], "O188": [0.45, -1.87, -3.85], "O134": [1.12, 3.9, -1.48], "O107": [-2.28, 3.84, 0.35], "O197": [2.91, -1.65, -3.15], "Hf148": [-4.66], "O130": [-0.6, -4.96, -0.35], "O259": [-0.89, -4.08, -3.31], "Zn61": [0.33, -5.08, -2.04], "O67": [-1.63, -4.7, 2.41], "O253": [-1.74, -2.17, -5.23], "Zn55": [-2.51, -5.39, -0.76], "O244": [-3.73, -3.33, -3.35], "Hf180": [0.08, -3.38, -5.09]}}, "higher_forms_without_the_electronic_search": {"HSE06": [{"eV_higher": 0.08, "new_bonds_angstrom": {"Ga1–N264": 1.91, "Ga3–O67": 1.91, "Zn38–O209": 2.16, "Zn42–O253": 2.26, "Zn51–O188": 2.23, "Zn52–N264": 2.01, "Zn59–O122": 2.24, "Hf179–O198": 2.5, "Hf180–O214": 2.61, "O193–N264": 1.33}, "broken_bonds_angstrom": {"Ga3–O193": 2.96, "Zn42–O193": 2.78, "Zn61–O193": 3.7}}], "r²SCAN": [{"eV_higher": 0.08, "new_bonds_angstrom": {"Ga1–N264": 1.91, "Zn38–O209": 2.18, "Zn42–O253": 2.28, "Zn51–O188": 2.19, "Zn52–N264": 2.01, "Zn61–O134": 2.28, "Hf179–O198": 2.57, "Hf180–O214": 2.54, "O193–N264": 1.35}, "broken_bonds_angstrom": {"Ga3–O193": 2.9, "Zn42–O193": 2.78, "Zn61–O193": 3.67}}]}}, {"charge": "+1", "formation_energy_eV": {"HSE06": 2.69, "HISS": 2.42, "r²SCAN": 3.71}, "in_HSE06": {"net_spin_moment_mu_B": 0, "atoms": [{"atom": "N264", "bonds_angstrom": {"O193": 1.504, "Ga1": 1.879, "Zn52": 2.019, "Zn38": 2.051}, "bond_angles_degrees": [96.0, 105.2, 106.8, 111.8, 112.5, 123.3], "iao_charge": -0.9}, {"atom": "Ga3", "bonds_angstrom": {"O110": 1.815, "O130": 1.86, "O204": 1.898, "O67": 1.945}, "bond_angles_degrees": [93.3, 102.8, 108.5, 112.4, 117.5, 118.0], "iao_charge": 1.02, "iao_charge_in_the_clean_stack": 1.01}, {"atom": "O193", "bonds_angstrom": {"N264": 1.504, "Zn51": 1.898, "Zn42": 2.139}, "bond_angles_degrees": [95.0, 97.7, 114.6], "iao_charge": -0.78, "iao_charge_in_the_clean_stack": -1.21}, {"atom": "Zn61", "bonds_angstrom": {"O90": 1.948, "O130": 1.983, "O259": 1.987, "O134": 2.257}, "bond_angles_degrees": [76.3, 87.4, 102.3, 113.9, 135.9, 146.6], "iao_charge": 1.48, "iao_charge_in_the_clean_stack": 1.48}], "new_bonds_angstrom": {"Ga1–N264": 1.88, "Ga3–O67": 1.95, "Zn38–N264": 2.05, "Zn52–N264": 2.02, "Zn61–O134": 2.26, "Hf179–O198": 2.48, "O193–N264": 1.5}, "broken_bonds_angstrom": {"Ga3–O193": 2.84, "Zn61–O193": 3.49}, "largest_move_of_a_host_atom_angstrom": {"beyond": 0.28}, "localised_orbitals": [{"eV": 0.62, "spin": "both", "share_on_the_near_atoms": 0.93, "largest_shares": {"N264": 0.4, "O193": 0.26, "Zn38": 0.07}}], "included_correction_for_periodic_images_eV": 0.05, "near_atoms_angstrom": {"N264": [-0.1, -0.45, -0.26], "Zn52": [1.67, 0.32, 0.34], "Ga1": [-1.29, -0.71, 1.16], "O193": [0.07, -1.81, -0.88], "Zn38": [-0.61, 0.51], "O203": [0.96, 2.33, 0.96], "Zn51": [1.69, -1.47, -1.81], "O226": [0.47, -2.56], "O221": [-2.7, 0.65, 1.11], "O189": [2.23, -1.5], "O235": [0.15, 2.33], "O79": [-0.67, 2.89], "O204": [-1.86, -2.44, 0.76], "O252": [3.13, -0.7, -0.5], "Zn56": [0.67, 1.59, 2.76], "Zn43": [1.32, 2.83], "Zn42": [-1.09, -2.14, -2.64], "O198": [-2.04, -0.52, -2.95], "O110": [1.01, -3.32, 1.78], "Ga3": [-0.58, -3.8, 1.04], "O134": [1.17, 3.89, -1.51], "O130": [-0.56, -5.05, -0.33], "O259": [-0.87, -4.04, -3.24], "Zn61": [0.37, -5.07, -2.08], "O67": [-1.64, -4.68, 2.41], "O90": [2.23, -5.03, -2.68]}}, "change of HSE06's formation energy in a cell of twice the area, eV": 0.0, "higher_forms_without_the_electronic_search": {"HSE06": [{"eV_higher": 0.04, "net_spin_moment_mu_B": 0, "new_bonds_angstrom": {"Ga1–N264": 1.89, "Ga3–O67": 2.01, "Zn38–N264": 2.05, "Zn42–O253": 2.16, "Zn51–O188": 1.99, "Zn52–N264": 1.97, "Zn61–O134": 2.26, "Zn65–O252": 2.13, "O193–N264": 1.49}, "broken_bonds_angstrom": {"Ga3–O193": 2.45, "In12–O130": 2.57, "Zn42–O193": 3.34, "Zn51–O252": 3.11, "Zn61–O193": 3.54, "Zn65–O221": 3.17}}], "r²SCAN": [{"eV_higher": 0.05, "net_spin_moment_mu_B": 0, "new_bonds_angstrom": {"Ga1–N264": 1.89, "Zn38–N264": 2.05, "Zn42–O253": 2.17, "Zn51–O188": 1.99, "Zn52–N264": 1.97, "Zn61–O134": 2.25, "Zn65–O252": 2.14, "Hf179–O198": 2.78, "O193–N264": 1.53}, "broken_bonds_angstrom": {"Ga3–O193": 2.41, "In12–O130": 2.53, "Zn42–O193": 3.36, "Zn51–O252": 3.12, "Zn61–O193": 3.54, "Zn65–O221": 3.12}}, {"eV_higher": 0.1, "net_spin_moment_mu_B": 0, "new_bonds_angstrom": {"Ga1–N264": 1.89, "Zn38–N264": 2.05, "Zn51–O188": 2.05, "Zn61–O134": 2.18, "Zn65–O252": 2.18, "Hf179–O198": 2.6, "O193–N264": 1.54}, "broken_bonds_angstrom": {"Ga3–O193": 2.74, "Zn51–O252": 2.94, "Zn61–O193": 3.45, "Zn65–O221": 3.11}}, {"eV_higher": 1.09, "net_spin_moment_mu_B": 0, "new_bonds_angstrom": {"Ga1–N264": 1.89, "Zn38–N264": 2.03, "Zn51–N264": 2.11, "Zn52–N264": 1.99, "Hf179–O198": 2.77}}, {"eV_higher": 1.18, "net_spin_moment_mu_B": 0, "new_bonds_angstrom": {"Ga1–N264": 1.9, "Zn38–N264": 2.04, "Zn51–N264": 2.01, "Zn52–N264": 1.97, "Zn65–O252": 2.16}, "broken_bonds_angstrom": {"Zn51–O252": 2.85, "Zn65–O221": 3.15}}]}}, {"charge": "0", "formation_energy_eV": {"HSE06": 4.55, "HISS": 4.62, "r²SCAN": 4.47}, "in_HSE06": {"atoms": [{"atom": "N264", "bonds_angstrom": {"Ga1": 1.86, "Zn52": 1.961, "Zn38": 2.02}, "bond_angles_degrees": [115.6, 119.3, 124.2]}], "new_bonds_angstrom": {"Ga1–N264": 1.86, "Zn38–N264": 2.02, "Zn52–N264": 1.96, "Hf179–O198": 2.74}, "largest_move_of_a_host_atom_angstrom": {"within 5 Å": 0.29, "beyond": 0.08}, "hirshfeld_spins": {"N264": 0.78}, "hyperfine_couplings_MHz": [{"atom": "Ga1", "isotope": "Ga-69", "isotropic": -164.1, "principal_values": [-170.9, -167.2, -154.2]}, {"atom": "N264", "isotope": "N-14", "isotropic": 29.2, "principal_values": [-10.7, -10.3, 108.6]}, {"atom": "Zn52", "isotope": "Zn-67", "isotropic": -28.6, "principal_values": [-31.1, -28.4, -26.3]}, {"atom": "Zn38", "isotope": "Zn-67", "isotropic": -21.9, "principal_values": [-24.5, -21.1, -20.1]}], "localised_orbitals": [{"eV": 0.17, "spin": "down", "share_on_the_near_atoms": 0.65, "largest_shares": {"N264": 0.28, "Zn38": 0.07, "O226": 0.07, "O198": 0.06}}, {"eV": 3.1, "spin": "down", "filling": 0.0, "share_on_the_near_atoms": 0.73, "largest_shares": {"N264": 0.5}}], "included_correction_for_periodic_images_eV": 0.0, "near_atoms_angstrom": {"N264": [0.0, 0.0, 0.0], "Ga1": [-1.24, -0.59, 1.25], "Zn52": [1.84, 0.52, 0.44], "Zn38": [-0.62, 0.45, -1.87], "Zn51": [1.63, -1.46, -1.57], "O226": [1.26, 0.35, -2.52], "O203": [1.04, 2.46], "O204": [-1.76, -2.28, 0.65], "O193": [0.28, -2.73, -1.13], "O221": [-2.7, 0.69, 1.15], "O189": [-1.32, 2.26, -1.51], "O235": [2.07, 2.43], "O79": [-0.66, -1.13, 2.95], "O252": [3.14, -0.69, -0.43], "Zn56": [0.72, 1.69, 2.81], "O198": [-2.03, -0.6, -2.75], "Zn43": [-1.64, 2.82]}}, "change of HSE06's formation energy in a cell of twice the area, eV": 0.0, "higher_forms_without_the_electronic_search": {"r²SCAN": [{"eV_higher": 0.21, "new_bonds_angstrom": {"Ga1–N264": 1.88, "Zn38–N264": 2.03, "Zn52–N264": 1.95, "Zn65–O252": 2.16}, "broken_bonds_angstrom": {"Zn51–O252": 2.93, "Zn65–O221": 3.07}}, {"eV_higher": 0.76, "new_bonds_angstrom": {"Ga1–O198": 1.98, "Ga1–N264": 1.84, "Zn38–N264": 2.05, "Zn52–N264": 1.93, "Zn59–O79": 2.21}, "broken_bonds_angstrom": {"Ga1–O79": 3.72}}]}}, {"charge": "−1", "formation_energy_eV": {"HSE06": 6.68, "HISS": 7.36, "r²SCAN": 5.78}, "in_HSE06": {"net_spin_moment_mu_B": 0, "atoms": [{"atom": "N264", "bonds_angstrom": {"Ga1": 1.846, "Zn52": 1.919, "Zn51": 1.997, "Zn38": 2.01}, "bond_angles_degrees": [83.8, 89.3, 108.4, 117.8, 120.0, 134.5], "iao_charge": -1.51}, {"atom": "Zn51", "bonds_angstrom": {"O197": 1.95, "O193": 1.951, "N264": 1.997, "O226": 2.208}, "bond_angles_degrees": [76.7, 82.1, 95.7, 111.1, 135.0, 153.0], "iao_charge": 1.44, "iao_charge_in_the_clean_stack": 1.48}, {"atom": "O252", "bonds_angstrom": {"Zn60": 1.944, "Zn52": 2.069, "Zn65": 2.087, "In18": 2.225}, "bond_angles_degrees": [84.4, 101.1, 110.1, 113.2, 120.3, 122.9], "iao_charge": -1.23, "iao_charge_in_the_clean_stack": -1.24}, {"atom": "Zn65", "bonds_angstrom": {"O74": 1.904, "O215": 1.973, "O222": 2.012, "O252": 2.087}, "bond_angles_degrees": [89.9, 96.9, 102.3, 104.5, 115.5, 140.2], "iao_charge": 1.49, "iao_charge_in_the_clean_stack": 1.48}, {"atom": "O221", "bonds_angstrom": {"Ga8": 1.832, "Ga1": 1.927, "Zn23": 2.003}, "bond_angles_degrees": [100.7, 116.1, 134.0], "iao_charge": -0.94, "iao_charge_in_the_clean_stack": -0.97}], "new_bonds_angstrom": {"Ga1–N264": 1.85, "Zn38–N264": 2.01, "Zn52–N264": 1.92, "Zn65–O252": 2.09, "Hf179–O198": 2.72}, "broken_bonds_angstrom": {"Zn51–O252": 2.84, "Zn65–O221": 3.14}, "largest_move_of_a_host_atom_angstrom": {"within 5 Å": 0.7, "beyond": 0.71}, "localised_orbitals": [{"eV": 0.65, "spin": "both", "share_on_the_near_atoms": 0.83, "largest_shares": {"N264": 0.35, "O226": 0.17, "Zn38": 0.09}}, {"eV": 1.11, "spin": "both", "share_on_the_near_atoms": 0.89, "largest_shares": {"N264": 0.5, "O193": 0.1, "Zn51": 0.08}}], "included_correction_for_periodic_images_eV": 0.07, "near_atoms_angstrom": {"N264": [0.3, -0.21, -0.16], "Ga1": [-0.55], "Zn38": [-0.59, 0.49, -1.82], "Zn52": [1.95, 0.58, 0.45], "Zn51": [1.34, -1.33, -1.44], "O221": [-2.4, 0.77, 1.09], "O204": [-2.27, 0.69], "O203": [1.04, 2.51, 1.12], "O226": [1.25, 0.51, -2.65], "O189": [-1.34, 2.26, -1.52], "O79": [-0.52, -0.93, 2.89], "O193": [0.22, -2.91, -1.26], "O235": [2.15, 0.27, 2.43], "Zn56": [0.75, 1.65, 2.83], "O198": [-2.02, -0.59, -2.76], "Zn43": [1.42, -1.6, 2.79], "Zn23": [-3.02, 2.13, -0.24], "O252": [3.69, -0.3], "Ga8": [-2.66, 1.68, 2.66], "O197": [2.73, -1.6, -2.78], "In18": [4.02, -0.03, -2.41], "Zn60": [4.26, -2.08, 0.32], "O222": [-4.65, -1.45, -0.05], "Zn65": [-5.46, 0.3, 0.53], "O215": [-5.1, 2.24, 0.44], "O74": [5.12, 0.05, 2.37]}}, "higher_forms_without_the_electronic_search": {"HSE06": [{"eV_higher": 0.06, "net_spin_moment_mu_B": 0, "new_bonds_angstrom": {"Ga1–N264": 1.82, "Zn38–N264": 1.97, "Zn51–N264": 2.13, "Zn52–N264": 1.92, "Hf179–O198": 2.58}}], "r²SCAN": [{"eV_higher": 0.05, "net_spin_moment_mu_B": 0, "new_bonds_angstrom": {"Ga1–N264": 1.82, "Zn38–N264": 1.97, "Zn51–N264": 2.13, "Zn52–N264": 1.92, "Hf179–O198": 2.61}, "broken_bonds_angstrom": {"Ga3–O67": 2.68}}, {"eV_higher": 0.63, "net_spin_moment_mu_B": 0, "new_bonds_angstrom": {"Ga1–O198": 2.01, "Ga1–N264": 1.85, "In18–O226": 2.45, "Zn38–O209": 2.22, "Zn38–N264": 2.02, "Zn51–N264": 1.94, "Zn52–N264": 1.91, "Zn59–O79": 2.18, "Zn65–O252": 2.12}, "broken_bonds_angstrom": {"Ga1–O79": 3.77, "Ga9–O241": 2.55, "Zn38–O198": 2.4, "Zn51–O226": 2.66, "Zn51–O252": 2.87, "Zn65–O221": 2.98, "O119–Hf171": 3.03, "Hf147–O229": 2.91, "Hf166–O207": 3.01}}]}}], "agreement_of_the_functionals": {"formation_energies_of_one_sign": "3 of 7"}, "run_times": ["r²SCAN relaxation in our DFT code (263 atoms): 108 s on 16 vCPUs (AMD EPYC).", "search of the defect's forms with the learned potential PET-MAD, 2 runs (263 atoms): 162 to 182 s each on 16 vCPUs (AMD EPYC, Intel Xeon).", "r²SCAN single point with a search for lower states in our DFT code (263 atoms): 173 s on 32 vCPUs (AMD EPYC).", "r²SCAN rough single points on the proposed forms in our DFT code, 5 runs (263 atoms): 79 to 392 s each on 16 vCPUs (AMD EPYC 9755).", "r²SCAN relaxation in our DFT code, 54 runs (263 atoms): 15 to 68 s each on one H100.", "relaxations with a learned potential, and not DFT, 11 runs (263 atoms): 5 to 16 s each on one shared H100.", "r²SCAN single point with a search for lower states in our DFT code, 12 runs (263 atoms): 18 to 37 s each on one H100.", "HSE06 relaxation in our DFT code, 2 runs (263 to 526 atoms): 42 to 44 s each on one H200.", "HSE06 single point with a search for lower states in our DFT code (263 atoms): 1,211 s on 32 vCPUs (AMD EPYC).", "HSE06 relaxation in our DFT code, 22 runs (263 to 526 atoms): 26 to 338 s each on one H100.", "HSE06 single point with a search for lower states in our DFT code, 16 runs (263 atoms): 58 to 356 s each on one H100.", "HISS single point with a search for lower states in our DFT code, 7 runs (263 atoms): 79 to 101 s each on one H100.", "HISS single point with a search for lower states in our DFT code (263 atoms): 1,617 s on 32 vCPUs (AMD EPYC).", "TASK single point with a search for lower states in our DFT code, 7 runs (263 atoms): 19 to 31 s each on one H100.", "TASK single point with a search for lower states in our DFT code (263 atoms): 174 s on 32 vCPUs (AMD EPYC)."]}